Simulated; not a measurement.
{"formula": "Bi4V2O11", "space_group": "P1", "property": "relaxed structure and formation energy", "method": {"name": "r²SCAN", "program": "dft", "known_error": "On oxides and halides in our tests, it missed measured formation enthalpies by 0.07 eV per atom and volumes by 1% on average. Its competing phases and elements may have used any of our builds. Put on one zero, their energies agreed within 0.13 meV per atom in nine of ten, but about one magnetic run in fifty ended in another state."}, "notes": ["DFT took every step of the relaxation. No distortion of lower symmetry was looked for, except any that an order of spins or orbitals brings, so the crystal may be unstable against one.", "The values with spin–orbit coupling rest on a further run, with no atom moved. All the others leave it out. In our tests on four compounds of Pb, formation energies lay 0.12 eV per atom below measured enthalpies on average without the coupling, and 0.03 below with it.", "The hull is built from a list of measured and predicted phases of these elements, in the same method. Most of those were relaxed by a learned potential and then loosely by DFT, which in a few left the potential's cell as it was.", "In our tests the cohesive energies of 22 transition metals missed by 0.4 eV per atom on average, and a compound carries its elements' errors in proportion.", "Without spin–orbit coupling, which lowers free atoms of Tl, Pb, Bi and Po, the cohesive energy is too high.", "A label such as Bi1 counts that element's sites, in the structure's order.", "The formation energy is relative to rhombohedral Bi, bcc V and O₂ molecules."], "caution": "Some of these results are doubtful; see the notes after them.", "structure": {"cell": {"a": 5.632, "b": 8.118, "c": 16.622, "alpha": 90.68, "beta": 89.54, "gamma": 109.94}, "sites": [["Bi", "1a", 0, 0, 0], ["Bi", "1a", -0.0025, 0.0103, 0.6642], ["Bi", "1a", 0.0774, 0.3059, 0.172], ["Bi", "1a", 0.0933, 0.326, 0.8356], ["Bi", "1a", 0.1682, 0.3223, 0.4966], ["Bi", "1a", 0.4011, 0.9721, 0.1645], ["Bi", "1a", 0.4405, 0.0082, 0.8338], ["Bi", "1a", 0.5065, -0.0189, 0.5097], ["Bi", "1a", 0.585, 0.2933, 0.3395], ["Bi", "1a", 0.6539, 0.3145, 0.0048], ["Bi", "1a", 0.6643, 0.3321, 0.6738], ["Bi", "1a", 0.9318, 0.9745, 0.3297], ["V", "1a", 0.2241, 0.6649, 0.3548], ["V", "1a", 0.3636, 0.6506, 0.6699], ["V", "1a", 0.3771, 0.658, 0.9823], ["V", "1a", 0.7191, 0.6605, 0.8495], ["V", "1a", 0.7269, 0.6546, 0.1565], ["V", "1a", 0.7651, 0.6449, 0.5042], ["O", "1a", 0.1123, 0.4837, 0.7057], ["O", "1a", 0.125, 0.4731, 0.986], ["O", "1a", 0.4889, 0.7451, 0.4117], ["O", "1a", 0.2583, 0.1329, 0.2459], ["O", "1a", 0.1473, 0.4492, 0.3317], ["O", "1a", 0.2502, 0.1326, 0.4097], ["O", "1a", 0.2251, 0.7988, 0.2772], ["O", "1a", 0.3018, 0.1722, 0.7511], ["O", "1a", 0.3066, 0.1628, 0.0822], ["O", "1a", 0.3026, 0.1694, 0.917], ["O", "1a", 0.2951, 0.1805, 0.5861], ["O", "1a", 0.3312, 0.8515, 0.6661], ["O", "1a", 0.3283, 0.8499, 0.9929], ["O", "1a", 0.3939, 0.6613, 0.8691], ["O", "1a", 0.4469, 0.5876, 0.576], ["O", "1a", 0.4741, 0.6443, 0.0929], ["O", "1a", 0.5736, 0.4358, 0.4606], ["O", "1a", 0.6108, 0.6678, 0.7331], ["O", "1a", 0.6407, 0.6775, 0.2499], ["O", "1a", 0.7093, 0.6585, 0.96], ["O", "1a", 0.7455, 0.1332, 0.4136], ["O", "1a", 0.7709, 0.1354, 0.2479], ["O", "1a", 0.8153, 0.8692, 0.53], ["O", "1a", 0.7878, 0.4618, 0.1477], ["O", "1a", 0.7646, 0.4676, 0.8342], ["O", "1a", 0.7821, 0.1503, 0.916], ["O", "1a", 0.7915, 0.1585, 0.752], ["O", "1a", 0.8144, 0.154, 0.0802], ["O", "1a", 0.7942, 0.1689, 0.5901], ["O", "1a", 0.9828, 0.6945, 0.4163], ["O", "1a", 0.9322, 0.5861, 0.5695], ["O", "1a", 0.964, 0.847, 0.8375], ["O", "1a", 0.9788, 0.8398, 0.1311]], "relaxed_in": "r²SCAN", "before_relaxation": {"source": "a calculated one from the Materials Project", "space_group": "P1", "cell": {"a": 5.816, "b": 8.088, "c": 17.043, "alpha": 91.09, "beta": 90.39, "gamma": 109.52}, "sites": [["Bi", "1a", 0, 0, 0], ["Bi", "1a", 0.0137, 0.0185, 0.6764], ["Bi", "1a", 0.0521, 0.3033, 0.1727], ["Bi", "1a", 0.0727, 0.334, 0.8447], ["Bi", "1a", 0.1793, 0.3272, 0.5089], ["Bi", "1a", 0.3937, 0.9786, 0.1672], ["Bi", "1a", 0.4346, 0.018, 0.837], ["Bi", "1a", 0.4974, 0.002, 0.5082], ["Bi", "1a", 0.5413, 0.2891, 0.3439], ["Bi", "1a", 0.6368, 0.3125, 0.0085], ["Bi", "1a", 0.6832, 0.3454, 0.6756], ["Bi", "1a", 0.9112, 0.9816, 0.3292], ["V", "1a", 0.1558, 0.6394, 0.3514], ["V", "1a", 0.334, 0.6502, 0.6837], ["V", "1a", 0.3651, 0.6669, 0.9847], ["V", "1a", 0.7038, 0.665, 0.8532], ["V", "1a", 0.7247, 0.6727, 0.1544], ["V", "1a", 0.8359, 0.6342, 0.4843], ["O", "1a", 0.0786, 0.4879, 0.7208], ["O", "1a", 0.1137, 0.4805, 0.99], ["O", "1a", 0.1856, 0.706, 0.4545], ["O", "1a", 0.2149, 0.1271, 0.2447], ["O", "1a", 0.2322, 0.4559, 0.3298], ["O", "1a", 0.2465, 0.1162, 0.4252], ["O", "1a", 0.2487, 0.8135, 0.2897], ["O", "1a", 0.2859, 0.1864, 0.7576], ["O", "1a", 0.2991, 0.1711, 0.0856], ["O", "1a", 0.3026, 0.1833, 0.9219], ["O", "1a", 0.3065, 0.1714, 0.5916], ["O", "1a", 0.3085, 0.8596, 0.6837], ["O", "1a", 0.3167, 0.8644, 0.991], ["O", "1a", 0.3758, 0.6579, 0.8726], ["O", "1a", 0.3813, 0.5743, 0.5936], ["O", "1a", 0.4668, 0.6648, 0.0943], ["O", "1a", 0.5781, 0.4315, 0.4694], ["O", "1a", 0.5942, 0.6577, 0.742], ["O", "1a", 0.6685, 0.7481, 0.2434], ["O", "1a", 0.6937, 0.6736, 0.9646], ["O", "1a", 0.7348, 0.1368, 0.4135], ["O", "1a", 0.753, 0.1466, 0.2502], ["O", "1a", 0.7547, 0.818, 0.4755], ["O", "1a", 0.7578, 0.4669, 0.1577], ["O", "1a", 0.7587, 0.4697, 0.8457], ["O", "1a", 0.7668, 0.1497, 0.9206], ["O", "1a", 0.7748, 0.1568, 0.7568], ["O", "1a", 0.7912, 0.1435, 0.0838], ["O", "1a", 0.8232, 0.18, 0.592], ["O", "1a", 0.8404, 0.5768, 0.3564], ["O", "1a", 0.8923, 0.6101, 0.5795], ["O", "1a", 0.9478, 0.8548, 0.8441], ["O", "1a", 0.9894, 0.8306, 0.1208]]}}, "values": {"formation_energy_eV_per_atom": -1.885, "energy_above_hull_meV_per_atom": 1, "cohesive_energy_eV_per_atom": 4.81, "band_gap_eV": 2.25, "gap_is_direct": false, "least_direct_gap_eV": 2.29, "density_g_per_cm3": 7.77, "volume_Å3_per_atom": 14.01, "magnetic_order": "none", "formation_energy_with_spin_orbit_eV_per_atom": -1.771, "band_gap_with_spin_orbit_eV": 2.19, "least_direct_gap_with_spin_orbit_eV": 2.25, "dimensions_of_bonding": 3, "is_polar": true, "nearest_neighbours_Å": {"V–O": 1.62, "Bi–O": 2.16}, "neighbours": {"Bi1 and Bi4": "8 O at 2.24 to 2.94 Å", "Bi2": "6 O at 2.20 to 2.62 Å [2 more O at 3.11 to 3.16 Å]", "Bi3 and Bi9": "6 O (5 at 2.19 to 2.49 and 1 at 2.86 to 2.99 Å) [1 more O at 3.14 to 3.18 Å]", "Bi5": "7 O (3 at 2.16 to 2.26 and 4 at 2.55 to 2.96 Å) [1 more O at 3.11 Å]", "Bi6, Bi7 and Bi11": "8 O at 2.20 to 3.05 Å [more O from 3.21 Å]", "Bi8": "7 O at 2.18 to 2.86 Å [1 more O at 3.30 Å]", "Bi10": "7 O at 2.22 to 2.81 Å [1 more O at 3.08 Å]", "Bi12": "8 O (4 at 2.25 to 2.36 and 4 at 2.66 to 2.89 Å) [2 more O at 3.45 to 3.50 Å]", "V1, V2 and V5": "4 O at 1.65 to 1.77 Å [VO₄ tetrahedron, angles 101 to 117°]", "V3": "5 O (2 at 1.68 and 3 at 1.88 to 1.94 Å, the nearest two 118° apart) [distorted VO₅ trigonal bipyramid]", "V4 and V6": "5 O at 1.62 to 2.06 Å [more O from 2.53 Å]", "O1, O2, O24 and O33": "1 V at 1.68 to 1.73 Å and 2 Bi at 2.32 to 2.74 Å", "O3, O7, O25 and O32": "1 V at 1.68 to 1.70 Å and 2 Bi (1 at 2.36 to 2.55 and 1 at 2.66 to 2.94 Å)", "O4, O8, O9, O10, O26 and O27": "4 Bi at 2.20 to 2.49 Å", "O5 and O12": "1 V at 1.69 to 1.70 Å and 3 Bi at 2.62 to 3.03 Å", "O6 and O21": "4 Bi (3 at 2.18 to 2.36 and 1 at 2.73 to 2.77 Å)", "O11": "4 Bi (2 at 2.16 to 2.20 and 2 at 2.49 to 2.63 Å, the nearest two 115° apart)", "O13": "1 V at 1.68 Å and 3 Bi (1 at 2.54, 1 at 2.92 and 1 at 2.99 Å)", "O14 and O20": "2 V at 1.84 to 1.90 Å (102° apart) and 2 Bi at 2.72 to 2.81 Å", "O15": "2 V at 1.75 and 2.06 Å (138° apart) and 1 Bi at 2.55 Å", "O16": "2 V at 1.76 and 1.94 Å (145° apart)", "O17": "1 V at 1.82 Å and 2 Bi at 2.23 and 2.32 Å", "O18": "2 V at 1.72 and 2.04 Å (146° apart) and 1 Bi at 3.00 Å", "O19 and O31": "1 V at 1.62 to 1.65 Å and 1 Bi at 2.73 to 2.74 Å (V–O–Bi 115 to 116°)", "O22 and O29": "4 Bi at 2.20 to 2.57 Å", "O23": "1 V at 1.79 Å and 2 Bi at 2.25 and 2.55 Å", "O28": "4 Bi (3 at 2.19 to 2.29 and 1 at 2.69 Å)", "O30": "2 V at 1.77 and 1.86 Å (154° apart) and 1 Bi at 2.80 Å"}, "shortest_distances_of_other_pairs_Å": {"V–V": 2.91, "Bi–V": 3.47, "Bi–Bi": 3.56}, "lowest_mixture_of_other_formulas": [{"formula": "BiVO4", "space_group": "I4_1/a", "share_of_atoms": 0.642, "formation_energy_eV_per_atom": -2.116, "structure_is_from": "the Materials Project"}, {"formula": "Bi24V2O41", "space_group": "P222", "share_of_atoms": 0.358, "formation_energy_eV_per_atom": -1.446, "structure_is_from": "the Materials Project"}], "energy_above_that_mixture_meV_per_atom": -9}, "notes_on_the_results": {"notes": ["The crystal's relaxation moved far from the starting structure.", "Through its 6 to 8 O, each Bi shares faces with 0 to 2 Bi, edges with 4 to 7 Bi and 0 to 1 V, and corners with 1 to 5 Bi and 2 to 4 V. Through its 4 to 5 O, each V shares edges with 0 to 3 Bi and 0 to 1 V, and corners with 4 to 7 Bi and 1 to 2 V (V–O–V 138 to 154°).", "Such an estimate is often off by about 10 meV per atom. The estimate rests on a structure that a learned potential relaxed, and DFT didn't.", "Another structure of this formula, one from the Materials Project in space group P2_1/c, lies 4 meV per atom above the crystal, which counts as a tie, and its volume is about 3% larger.", "No moments survive from a start with parallel spins.", "The band gap is indirect, from Γ to the zone-boundary point k = (0, 0.5, 0). The least direct gap lies at Γ. Here k is in the reciprocal axes of the conventional cell.", "Without spin–orbit coupling, a wide gap in r²SCAN of an oxide of Bi is typically within about 10% of the measured edge of absorption."]}, "run_times": {"relaxation_and_ground_state": ["The learned potential PET-OMat, first guess at the structure, which DFT may not use (51 atoms): 41 s on 4 vCPUs (AMD EPYC).", "r²SCAN single point, 5 runs (51 atoms): from 20 s (16 k-points, spin-polarised) to 78 s (60 k-points) on 16 vCPUs, summing to 4.4 min.", "r²SCAN relaxation, 3 runs (51 atoms): from 47 s (12 k-points, 19 steps) to 3.0 min (16 k-points, 18 steps) on 16 vCPUs, summing to 4.8 min.", "r²SCAN single point with band energies, 3 runs (51 atoms, 16 k-points): from 44 s (bands at 15 k-points) to 1.9 min (bands at 59 k-points) on 16 vCPUs (Intel Xeon), summing to 3.8 min.", "r²SCAN+SOC single point with band energies (51 atoms, 12 k-points, bands at 14 k-points): 54 s on 16 vCPUs (AMD EPYC).", "Together these used 3.7 vCPU-hours."]}}